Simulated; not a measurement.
{"material": "amorphous Y₃₉Hf₃₁Al₃₀ oxide", "nominal_atomic_percent": {"Al": 11.3, "Hf": 11.68, "O": 62.34, "Y": 14.69}, "how_its_cells_were_made": "The learned potential PET-MAD-S 1.6 cooled 6 melts of about 100 atoms (starting temperature 3900 to 4500 K) at 86 to 99 K/ps, with its pressure corrected to DFT's, to 45% of their starting temperature, and then to 300 K in a few ps. VASP, in r²SCAN+rVV10 without spin, then relaxed each glass's atoms and volume at 0 K. Springs kept the hot anions from pairing. So fast a quench leaves more disorder than a real glass has, and the composition may really crystallise or unmix.", "cell": "Number 3 of 6. One cell's values scatter about the glass's.", "atoms_in_the_cell": {"Al": 11, "Hf": 12, "O": 63, "Y": 15}, "structure": {"method": "A learned potential's quench, last relaxed in r²SCAN+rVV10 by our DFT code.", "cubic_cell_side_angstrom": 10.814, "positions_angstrom": {"Al": [[10.64, 0.47, 4.91], [10.41, 9.04, 2.83], [8.98, 6.88, 3.45], [8.28, 10.75, 6.49], [5.47, 8.72, 10.8], [4.38, 7.75, 6.62], [7.3, 8.33, 8.3], [2.18, 1.95, 4.87], [10.09, 8.31, 6.19], [9.53, 5.2, 6.45], [2.31, 9.85, 4.24]], "Hf": [[8.0, 6.29, 0.65], [0.46, 6.42, 1.29], [6.69, 0.44, 8.84], [4.11, 4.52, 5.46], [7.05, 6.81, 5.58], [2.34, 3.84, 2.05], [5.96, 4.12, 3.15], [10.35, 10.64, 8.95], [8.5, 9.65, 0.51], [1.98, 1.6, 10.34], [2.19, 9.29, 7.61], [4.66, 2.73, 8.6]], "O": [[9.14, 10.32, 2.41], [6.95, 9.86, 7.16], [1.29, 7.53, 10.51], [3.92, 9.56, 6.73], [7.85, 4.53, 10.49], [8.93, 2.47, 1.36], [2.09, 0.27, 1.12], [7.46, 7.64, 3.73], [9.69, 10.07, 5.75], [8.72, 9.31, 9.32], [2.51, 3.39, 5.8], [0.02, 6.62, 6.41], [9.49, 7.96, 1.55], [1.03, 1.15, 5.96], [1.61, 8.89, 5.58], [8.47, 7.79, 6.86], [8.75, 0.75, 7.96], [4.93, 4.38, 9.79], [1.5, 2.43, 3.3], [9.92, 4.66, 8.17], [3.24, 0.57, 4.42], [5.18, 2.84, 4.82], [3.35, 8.95, 3.18], [3.84, 4.42, 3.26], [7.73, 5.02, 6.73], [5.91, 10.6, 3.38], [6.04, 9.33, 9.31], [5.91, 2.32, 2.13], [5.47, 1.31, 7.3], [4.22, 7.53, 0.16], [6.91, 8.31, 0.98], [9.32, 5.64, 2.23], [10.04, 5.82, 10.62], [6.55, 5.41, 1.76], [7.49, 0.5, 0.01], [5.86, 5.43, 4.73], [7.54, 6.99, 9.57], [0.94, 5.25, 3.08], [2.13, 5.36, 0.78], [0.68, 10.37, 3.58], [4.67, 9.89, 1.01], [8.89, 5.78, 4.81], [7.0, 2.75, 8.71], [3.03, 7.61, 8.1], [1.74, 10.56, 9.14], [0.8, 2.88, 0.67], [1.07, 8.03, 2.41], [7.45, 0.94, 5.36], [0.15, 1.87, 9.15], [5.48, 8.25, 5.21], [1.7, 5.06, 8.59], [0.12, 8.92, 7.78], [2.73, 2.4, 8.67], [5.11, 4.17, 7.15], [10.14, 8.0, 4.27], [9.79, 1.61, 3.92], [10.34, 10.58, 0.1], [10.39, 3.82, 5.74], [5.18, 1.35, 9.96], [7.66, 3.37, 3.97], [5.91, 7.12, 7.45], [3.4, 6.45, 5.68], [3.35, 2.56, 0.86]], "Y": [[6.91, 2.97, 6.17], [9.84, 3.6, 10.24], [4.21, 0.83, 2.14], [5.56, 8.5, 2.97], [0.93, 3.3, 7.46], [9.81, 3.89, 3.68], [5.34, 10.73, 5.56], [1.47, 6.81, 4.64], [3.28, 5.95, 9.8], [10.78, 1.17, 1.92], [7.69, 1.21, 3.15], [0.2, 6.59, 8.74], [6.73, 5.16, 8.65], [6.78, 2.71, 0.2], [2.57, 8.92, 0.92]]}}, "density": {"method": "The volume that VASP's r²SCAN+rVV10 gave after the learned potential's quench.", "known_error": "It was 4% from the measured density (root mean square) in 45 oxide glasses and dense films.", "g_per_cm3": 6.28}, "thermal_conductivity": {"method": "Calculated by the harmonic theory of Allen and Feldman, in r²SCAN+rVV10 without spin, by our plane-wave PAW DFT code. That relaxed the cell's atoms again at its volume, to 0.003 eV/Å, and found its force constants by perturbation theory, at 500 eV and Γ. They were interpolated to 4×4×4 wavevectors, with the long-ranged forces of the Born charges. A mode's diffusivity sums its couplings to the others by the heat flux, and we gave that sum's delta function a Gaussian's standard deviation of 1.2 meV, which is four spacings of the lower half of the modes. The modes have Bose–Einstein statistics, and the structure is frozen at every temperature. Anharmonicity, the long free paths of sound waves, any electrons' heat and a film's interfaces are left out.", "known_error": "It usually reads low, and it failed its check on films. For about 55 bulk oxide glasses at room temperature, it gave a median 0.8 of the measured value, and 0.65 to 1.1 for eight in ten. About a quarter of those were measured as diffusivities, which we multiplied by our own heat capacities. For 19 oxide and nitride films the median was 0.8 too, but that range was 0.5 to 1.6, and it predicted the changes between one laboratory's films no better than assuming none. In–Zn and In–Ga–Zn oxides read 0.45 to 0.75, and no oxide of Hf or Zr could be checked. Other temperatures are nearly unchecked, and the cold values can be much lower still, as Si₃N₄'s was at 100 K.", "at_300_k_w_per_m_k": 0.878, "along_x_y_and_z_at_300_k_w_per_m_k": [0.872, 0.843, 0.917], "by_temperature_w_per_m_k": {"100 K": 0.412, "150 K": 0.586, "200 K": 0.717, "250 K": 0.811, "300 K": 0.878, "400 K": 0.961, "500 K": 1.01, "600 K": 1.04}}, "dielectric_response": {"method": "Perturbation theory in r²SCAN+rVV10 by our DFT code, on a shifted 2×2×2 mesh, with the ions' part from the harmonic modes at Γ. One soft mode can dominate that part in a cell.", "known_error": "These weren't themselves checked against measurements. In 356 oxide cells both constants were a median 2% above those of a method in VASP, whose static constant erred by about 25% against measured oxides. That one was 1.6 to 1.8 times too high for five of nine films with much La or Zr, and only 0.4 to 0.6 of the four highest measured constants, those of Nb₂O₅, SrTa₂O₆, LaLuO₃ and a bismuth borate.", "electronic_dielectric_constant": 3.8, "static_dielectric_constant": 16.2, "mean_born_charges_e": {"Al": 2.89, "Hf": 4.68, "O": -2.29, "Y": 3.74}}, "run_times": ["r²SCAN+rVV10 relaxation, perturbation theory with a field and Allen–Feldman sums in our DFT code (101 atoms): 723 s on 16 vCPUs (AMD EPYC)."]}